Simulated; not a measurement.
{"formula": "Y2Fe4Co13", "space_group": "R3m", "property": "relaxed structure and formation energy", "method": {"name": "r²SCAN", "program": "dft", "known_error": "On magnetic metals in our tests, it missed measured formation enthalpies by 0.08 eV per atom and volumes by 2% on average. Its competing phases and elements may have used any of our builds. Put on one zero, their energies agreed within 0.13 meV per atom in nine of ten, but about one magnetic run in fifty ended in another state."}, "notes": ["A learned potential took the relaxation's first steps, and DFT finished it. No distortion of lower symmetry was looked for, except any that an order of spins or orbitals brings, so the crystal may be unstable against one.", "The hull is built from a list of measured and predicted phases of these elements, in the same method. Most of those were relaxed by a learned potential and then loosely by DFT, which in a few left the potential's cell as it was.", "In our tests the cohesive energies of 22 transition metals missed by 0.4 eV per atom on average, and a compound carries its elements' errors in proportion.", "The states at the Fermi level are averaged over about 0.1 eV.", "A label such as Y1 counts that element's sites, in the structure's order.", "The formation energy is relative to hcp Y (ferromagnetic in r²SCAN, unlike the real metal; the moments lower that metal by about 40 meV per Y atom), ferromagnetic bcc Fe and ferromagnetic fcc Co (lower in r²SCAN than its usual form).", "Our list of phases has no other structure of this formula, so none was compared.", "r²SCAN puts the magnetic metals Cr, Fe and Co too low in energy beside many of their compounds, so one that has been made can seem unstable, most of all where that element is among its competing phases. In our tests, the formation energies of CoSb, Co₂P, Zr₂Co, HfCo₂, FeGe, FeSi and Cr₃Si lay about 0.1 to 0.2 eV per atom above measured ones, but those of Pt's alloys with Cr or Fe (CrPt₃, FePt, FePt₃ and Fe₃Pt) lay about as far below.", "r²SCAN can give a metal moments that are too large, or that the real one lacks, and can choose the wrong order."], "values": {"formation_energy_eV_per_atom": -0.089, "energy_above_hull_meV_per_atom": 62, "cohesive_energy_eV_per_atom": 4.74, "band_gap_eV": 0.0, "states_at_fermi_level_per_eV_per_atom": 0.76, "unenhanced_sommerfeld_coefficient_mJ_per_K2_per_mol_of_atoms": 1.79, "density_g_per_cm3": 7.92, "volume_Å3_per_atom": 12.88, "magnetic_order": "ferromagnetic", "kind_of_order_is_decided_in_this_method": true, "net_moment_μB_per_formula_unit": 32.13, "dimensions_of_bonding": 3, "is_polar": true, "nearest_neighbours_Å": {"Fe–Co": 2.3, "Co–Co": 2.39, "Y–Co": 2.97}, "neighbours": {"Y1": "16 Co at 2.98 to 3.17 Å and 3 Fe at 3.16 Å", "Y2": "15 Co at 2.97 to 3.18 Å and 4 Fe (1 at 3.06 and 3 at 3.27 Å)", "Fe1": "10 Co (1 at 2.30, 3 at 2.61 and 6 at 2.66 Å), 3 Fe at 2.61 Å and 1 Y at 3.06 Å", "Fe2": "9 Co at 2.39 to 2.51 Å, 1 Fe at 2.61 Å and 2 Y at 3.16 and 3.27 Å [icosahedron]", "Co1": "4 Fe (1 at 2.30 and 3 at 2.51 Å), 9 Co (3 at 2.61 and 6 at 2.68 Å) and 1 Y at 2.99 Å", "Co2": "6 Co (2 at 2.40, 2 at 2.50 and 2 at 2.59 Å), 3 Fe (2 at 2.42 and 1 at 2.61 Å) and 3 Y (1 at 3.03, 1 at 3.13 and 1 at 3.18 Å) [distorted icosahedron]", "Co3": "2 Fe at 2.40 Å, 7 Co at 2.40 to 2.62 Å and 3 Y (1 at 3.00, 1 at 3.13 and 1 at 3.17 Å) [distorted icosahedron]", "Co4": "3 Fe (1 at 2.39, 1 at 2.40 and 1 at 2.66 Å), 7 Co at 2.39 to 2.68 Å and 2 Y at 2.97 and 2.98 Å [distorted icosahedron]"}, "shortest_distances_of_other_pairs_Å": {"Y–Y": 3.89}, "lowest_mixture_of_other_formulas": [{"formula": "FeCo", "space_group": "Pm-3m", "share_of_atoms": 0.421, "formation_energy_eV_per_atom": -0.219, "structure_is_from": "the Materials Project"}, {"formula": "Y3Co8", "space_group": "Im-3m", "share_of_atoms": 0.301, "formation_energy_eV_per_atom": -0.14, "structure_is_by_analogy": true}, {"formula": "YCo11", "space_group": "I4_1/amd", "share_of_atoms": 0.278, "formation_energy_eV_per_atom": -0.06, "structure_is_from": "our own calculations"}], "energy_above_that_mixture_meV_per_atom": 62}, "structure": {"cell": {"a": 8.32, "c": 12.248}, "sites": [["Y", "3a", 0, 0, 0], ["Y", "3a", 0, 0, 0.3177], ["Fe", "3a", 0, 0, 0.5679], ["Fe", "9b", 0.1701, 0.8299, 0.4939], ["Co", "3a", 0, 0, 0.7559], ["Co", "9b", 0.1675, 0.8325, 0.1491], ["Co", "9b", 0.1689, 0.8311, 0.8338], ["Co", "18c", -0.0012, 0.2889, 0.6599]], "relaxed_in": "r²SCAN", "before_relaxation": {"source": "a guess, made by putting other elements into another crystal's structure, and relaxing or resizing it with learned potentials", "space_group": "R3m", "cell": {"a": 8.322, "c": 12.243}, "sites": [["Y", "3a", 0, 0, 0], ["Y", "3a", 0, 0, 0.3226], ["Fe", "3a", 0, 0, 0.5686], ["Fe", "9b", 0.169, 0.831, 0.4947], ["Co", "3a", 0, 0, 0.7572], ["Co", "9b", 0.1655, 0.8345, 0.153], ["Co", "9b", 0.1694, 0.8306, 0.8362], ["Co", "18c", 0.0006, 0.2871, 0.6616]]}}, "notes_on_the_results": {"notes": ["The relaxed crystal is itself among the listed phases, one built by analogy with a form of Sm₂Fe₄Co₁₃."]}, "run_times": {"relaxation_and_ground_state": ["The learned potential PET-OMat, first guess at the structure, which DFT may not use (19 atoms): 9 s on 4 vCPUs (AMD EPYC).", "r²SCAN single point (19 atoms, 50 k-points, spin-polarised): 2.5 min on 4 vCPUs (Intel Xeon).", "r²SCAN single point (19 atoms, 200 k-points, spin-polarised, light settings): 54 s on 16 vCPUs (AMD EPYC).", "r²SCAN relaxation, 4 runs (19 atoms, spin-polarised): from 31 s (175 k-points, 5 steps) to 2.0 min (400 k-points, 4 steps) on 16 vCPUs, summing to 5.7 min.", "r²SCAN single point (19 atoms, 200 k-points, light settings): 37 s on 4 vCPUs (Intel Xeon).", "r²SCAN single point, 46 runs (spin-polarised): from 20 s (38 atoms, 100 k-points, light settings) to 3.4 min (19 atoms, 200 k-points, light settings) on 16 vCPUs, summing to 48 min.", "r²SCAN single point with band energies (19 atoms, 400 k-points, bands at 110 k-points, spin-polarised): 2.1 min on 16 vCPUs (Intel Xeon).", "Together these used 15 vCPU-hours."]}}